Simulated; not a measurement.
{"formula": "BiMgF5", "space_group": "P2_1/c", "property": "band gap", "method": {"name": "HSE06, without phonons or spin–orbit coupling, but for the values that name the coupling", "program": "dft", "known_error": "In our tests on 56 compounds of Tl, Pb or Bi, HSE06 without spin–orbit coupling missed the measured gap by 0.5 eV on average, and was usually too wide."}, "notes": ["HSE06's band edges were sought on its k-mesh, at points where the ground state's bands lie at or near their edges, and where its own levels pointed to a narrower gap. So a place that symmetry doesn't fix is usually taken from those bands, and is only rough.", "The change that spin–orbit coupling makes to the gap is from HSE06 made self-consistent with it.", "In our tests on 16 gaps under 4 eV, HSE06 with the coupling was 0.2 eV narrower than measured on average, and it can be 1 eV narrower in an ionic crystal.", "Coordinates of k are in the reciprocal axes of the conventional cell."], "values": {"band_gap_eV": 6.42, "gap_type": "indirect", "valence_top_at": "near k = (0.34, 0, −0.03)", "conduction_bottom_at": "Γ", "least_direct_gap_eV": 6.5, "least_direct_gap_at": "Γ", "band_gap_with_spin_orbit_eV": 5.88, "least_direct_gap_with_spin_orbit_eV": 5.97}, "structure": {"cell": {"a": 4.926, "b": 9.807, "c": 8.153, "beta": 95.11}, "sites": [["Bi", "4e", 0.0495, 0.2406, 0.3997], ["Mg", "4e", 0.4518, 0.508, 0.3065], ["F", "4e", 0.1298, 0.6292, 0.3277], ["F", "4e", 0.2299, 0.1483, 0.6998], ["F", "4e", 0.234, 0.6071, 0.7003], ["F", "4e", 0.3455, 0.1028, 0.0027], ["F", "4e", 0.443, 0.1257, 0.3679]], "relaxed_in": "r²SCAN", "starting_structure": "a calculated one from the Alexandria database"}, "ground_state": {"method": "r²SCAN", "program": "dft", "energy_above_hull_meV_per_atom": 69, "band_gap_eV": 5.49, "band_gap_with_spin_orbit_eV": 4.95, "magnetic_order": "none"}, "notes_on_the_results": {"notes": ["The remaining notes are on the crystal's structure and ground state.", "Another structure of this formula, one from the Materials Project in space group C2/c, lies 8 meV per atom below the crystal."]}, "run_times": {"this_property": ["HSE06 single point with band energies, 2 runs (28 atoms): 28 s (12 k-points, bands at 1 k-point) and 41 s (16 k-points, bands at 5 k-points) on 16 vCPUs (Intel Xeon).", "HSE06+SOC single point with band energies (28 atoms, 12 k-points, bands at 1 k-point): 93 s on 32 vCPUs (Intel Xeon).", "Together these used 68 vCPU-minutes."]}}